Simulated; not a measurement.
{"formula": "CaZnGe", "space_group": "P6_3/mmc", "property": "optical response and colour of a metal", "method": {"name": "r²SCAN", "program": "dft", "known_error": "In our tests on 21 metals, its reflectance near 633 nm missed the measured one by 4 percentage points in the median, but by 19 to 28 in copper, TiN and AuAl₂, and in an earlier test by 38 in VN."}, "notes": ["The spectrum is that of independent particles, without local fields or spin–orbit coupling. The free electrons' damping isn't calculated, but taken as 0.1 eV. The transitions between bands are smeared by 0.1 eV, and their lifetimes, which would smooth peaks and dips, are left out.", "A reflectance is a flat surface's at normal incidence, and the colour is that of its mirror reflection in daylight. They and ε are means over polarisations. The film is free-standing and has that mean ε, and the sunlight is AM1.5G. The sphere is far smaller than the wavelength, and a value for a range is a mean over photon energy. The dip is the lowest clear local minimum from 390 to 750 nm, and its place is only rough."], "caution": "Some of these results are doubtful; see the notes after them.", "structure": {"cell": {"a": 4.256, "c": 8.266}, "sites": [["Ca", "2a", 0, 0, 0], ["Zn", "2c", "1/3", "2/3", 0.25], ["Ge", "2d", "1/3", "2/3", 0.75]], "relaxed_in": "r²SCAN", "starting_structure": "a calculated one from the Materials Project"}, "values": {"unscreened_plasma_energy_of_free_electrons_eV": null, "polarisation_of_plasmon_and_onset": "none, as they are those of the mean ε", "lowest_plasmon_eV": null, "interband_onset_eV": null, "reflectance_percent": {"450 nm": 51, "550 nm": 59, "633 nm": 58, "650 nm": 57}, "permittivity_at_633_nm": {"ε1": 18, "ε2": 25}, "dip_in_reflectance": {"wavelength_nm": 720, "reflectance_percent": 52}, "interband_ε2": {"0.5 eV": 1.9, "0.75 eV": 0.05, "1 eV": 0.06, "1.25 eV": 12, "1.5 eV": 31, "2 eV": 27, "3 eV": 10, "5 eV": 7.9}, "colour_CIELAB": {"L*": 81, "a*": -3, "b*": 7, "C*": 8}, "sunlight_absorbed_by_an_opaque_piece_percent": 48, "daylight_through_a_10_nm_film_percent": 15, "width_of_hyperbolic_range_eV": 0.0, "absorption_of_a_small_sphere_in_water_um2_per_um3": {"400 to 700 nm": 16, "700 to 1350 nm": 1.9}, "mean_interband_ε2_from_800_to_2500_nm": 9.1}, "ground_state": {"method": "r²SCAN", "program": "dft", "energy_above_hull_meV_per_atom": 0, "magnetic_order": "none"}, "notes_on_the_results": {"notes": ["In this method it is a semimetal, whose few free carriers depend on how the Fermi level is smeared. Their plasma energy comes out about 1.3 eV (1.4 across c and 1.0 along c), which is too rough to count as a value, and the plasmon gets none either.", "Up to 8 eV, the mean ε₂ of the transitions between bands has local peaks of 35 at 1.4 eV, 31 at 2.2 eV and 13 at 3.7 eV. It is already over 1 at 0.3 eV, the lowest energy that is looked at, so no onset is given. But it falls under 1 higher up. Counting only energies below 5 eV, it stays there longest from 0.56 eV, and that stretch ends at 1.14 eV.", "At 633 nm, by axis, ε is 30 + 28i across c and −8.2 + 18i along c. Depending on the polarisation, it reflects 56% across c and 62% along c, a contrast of 6 points.", "Between 0.5 and 5 eV, a small sphere of it in water absorbs with its most prominent peak at 3.18 eV, where its cross-section for each volume is 32 μm² per μm³ and ε is 1.3 + 7.2i for the polarisation that absorbs most. By 5 eV that cross-section has risen further, to 56. The sphere's plasmon needs ε₁ near −3.5 and a small ε₂.", "From 3.66 eV to 5.66 eV, ε₁ is negative for one polarisation and positive for another, and that is the widest of several such stretches. But to count as hyperbolic it has to be larger in size than ε₂ in both, and no such range is 0.05 eV wide. Within that stretch it comes nearest at 4.12 eV, where ε is −5.0 + 12i across c and 2.6 + 6.3i along c.", "The remaining notes are on the crystal's structure and ground state.", "Learned potentials relaxed some other structures of this formula and put them higher, and DFT didn't calculate them, so one may still be lower."]}, "run_times": {"this_property": ["r²SCAN single point with independent-particle optics (6 atoms, 600 k-points, 48 empty bands): 6.6 min on 4 vCPUs (AMD EPYC)."]}}